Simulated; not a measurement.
{"formula": "Cs2AgInCl6", "space_group": "Fm-3m", "property": "Seebeck coefficient against doping and temperature", "of": {"carriers": "holes"}, "method": {"name": "Boltzmann equation at a constant relaxation time, on r²SCAN's bands with spin–orbit coupling and without rVV10", "program": "The DFT code and BoltzTraP2 26.3.1", "known_error": "In our only tests with gaps over 1 eV in r²SCAN, on three oxides and TiCoSb, whose gaps reach 2.2 eV, it fell short of all 14 measured coefficients, typically by a third."}, "notes": ["BoltzTraP2 interpolated the bands from 100 k-points that symmetry leaves distinct, and misses further points near the edges by about 2 meV.", "Each mass is that of one parabolic band with as many holes and the same conductivity or Seebeck coefficient.", "While one sign of carrier conducts, the coefficient depends on how the relaxation time changes with energy, and not on its length. The second set of values has scattering in proportion to the density of states, which in doped crystals missed measurements by more, nearly always falling short, and sometimes had the wrong sign.", "The highest power factor is sought among the dopings of 10¹⁷ to 10²¹ per cm³ that give the coefficient the carriers' own sign, and leave the Fermi level within 0.5 eV of the gap.", "Doping only moves the Fermi level in the static crystal's bands, which is crude at 10²¹ per cm³. Phonon drag and polarons are left out, and whether the crystal can be so doped or so heated isn't calculated.", "The remaining notes are on the crystal's structure and ground state.", "r²SCAN+rVV10 puts Cu's and Ag's filled d levels too high, so such a compound's gap is typically 1 to 2 eV too narrow, and can close."], "caution": "Some of these results are doubtful; see the notes after them.", "structure": {"cell": {"a": 10.423}, "sites": [["Cs", "8c", 0.25, 0.25, 0.25], ["Ag", "4a", 0, 0, 0], ["In", "4b", 0.5, 0.5, 0.5], ["Cl", "24e", 0.2576, 0, 0]], "relaxed_in": "r²SCAN+rVV10", "starting_structure": "a measured one from the Crystallography Open Database"}, "values": {"net_doping_per_cm3": [1e+18, 1e+19, 1e+20, 1e+21], "seebeck_coefficient_microvolt_per_K": {"300 K": [660, 462, 263, 75], "600 K": [716, 518, 319, 122], "900 K": [744, 546, 348, 148]}, "seebeck_coefficient_with_scattering_by_density_of_states_microvolt_per_K": {"300 K": [652, 454, 257, 71], "600 K": [709, 511, 312, 115], "900 K": [728, 538, 339, 138]}, "conductivity_over_relaxation_time_1e18_per_ohm_m_s": {"300 K": [0.034, 0.34, 3.3, 31], "600 K": [0.031, 0.31, 3.1, 29], "900 K": [0.028, 0.28, 2.8, 26]}, "undoped_seebeck_coefficient_microvolt_per_K": {"900 K": -400}, "undoped_seebeck_coefficient_with_scattering_by_density_of_states_microvolt_per_K": {"900 K": -838}, "undoped_conductivity_over_relaxation_time_1e18_per_ohm_m_s": {"900 K": 0.00081}, "undoped_carriers_of_each_sign_per_cm3": {"900 K": 7000000000000000.0}, "fermi_level_below_the_valence_band_top_eV": {"300 K": [-0.14, -0.08, -0.02, 0.09], "600 K": [-0.33, -0.21, -0.09, 0.07], "900 K": [-0.53, -0.35, -0.17, 0.05]}, "conductivity_mass_in_electron_masses": {"300 K": [0.84, 0.84, 0.84, 0.92], "600 K": [0.91, 0.91, 0.91, 0.98], "900 K": [0.99, 0.99, 1.0, 1.1]}, "seebeck_mass_in_electron_masses": {"300 K": [3.6, 3.6, 3.5, 2.6], "600 K": [2.8, 2.8, 2.7, 2.3], "900 K": [2.3, 2.3, 2.3, 2.0]}, "highest_power_factor_over_relaxation_time_1e10_W_per_m_K2_s": {"300 K": 28, "600 K": 49, "900 K": 60}, "doping_at_that_power_factor_per_cm3": {"300 K": 3e+20, "600 K": 5e+20, "900 K": 7e+20}, "seebeck_coefficient_at_that_power_factor_microvolt_per_K": {"300 K": 172, "600 K": 177, "900 K": 185}, "gap_of_these_bands_eV": 1.54}, "ground_state": {"method": "r²SCAN+rVV10", "program": "dft", "energy_above_hull_meV_per_atom": 0, "magnetic_order": "none"}, "notes_on_the_results": {"notes": ["The bands have a gap of 1.54 eV, against a gap of 1.56 eV without spin–orbit coupling.", "Within 0.3 eV of their top, the valence bands have maxima at Γ (one valley, shared by 2 bands).", "The undoped values hang on the gap, and the coefficient above all on the assumption that electrons and holes have the same relaxation time. At 900 K they hold only for a perfect crystal, since a real one's defects can outnumber so few carriers. At 900 K the coefficient can be tens of μV/K off, since the sums count no state over 18 kT from the Fermi level. At 300 and 600 K the gap is too wide for the sums to give them."]}, "run_times": {"this_property": ["r²SCAN single point, 2 runs (10 atoms): 6 s (3×3×3 k-mesh) and 8 s (5×5×5 k-mesh) on 4 vCPUs (Intel Xeon).", "r²SCAN single point with band energies, 2 runs (10 atoms, 3×3×3 k-mesh): 5 s (bands at 2 k-points) and 8 s (bands at 20 k-points) on 4 vCPUs.", "r²SCAN+SOC single point with band energies (10 atoms, 3×3×3 k-mesh, bands at 10 k-points): 17 s on 4 vCPUs (Intel Xeon).", "r²SCAN+SOC single point with band energies, 2 runs (10 atoms, 3×3×3 k-mesh): 11 s (bands at 58 k-points) and 17 s (bands at 64 k-points) on 16 vCPUs.", "BoltzTraP2, band interpolation and Boltzmann transport (10 atoms, 5 bands, 100 irreducible k-points): 4 s on 4 vCPUs (AMD EPYC).", "BoltzTraP2, band interpolation and search for valleys (10 atoms, 5 bands, 100 irreducible k-points): 3 s on 4 vCPUs (AMD EPYC).", "Together these used 11 vCPU-minutes."]}}